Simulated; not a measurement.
{"formula": "Li2HfPd2", "space_group": "I4/mmm", "property": "electric field gradients and quadrupole couplings", "method": {"name": "r²SCAN", "program": "our DFT code", "known_error": "In our tests on 74 crystals, 83 quadrupole couplings of various elements lay typically 10% from the measured ones, and within 25% four times in five, though small ones can be far off."}, "notes": ["The gradients are for atoms at rest. Vzz is the tensor's principal value of largest size. A coupling is the size of eQVzz/h, for the isotope's tabulated quadrupole moment Q (Stone, IAEA, INDC(NDS)-0833, 2021).", "Spin–orbit coupling is left out, which can move the gradients at and beside Hf. In our tests it moved some heavy elements' by next to nothing, and Bi's in Bi₂Se₃ by over half.", "The gradient at Pd is what is left of large parts that cancel. In our repeats of gradients over 0.3 × 10²¹ V/m² that passed our other checks, our DFT code's and VASP's sizes differed by over a quarter at 3 of 36 sites of Pd and 12 of 55 of Pt."], "caution": "Some of these results are doubtful; see the notes after them.", "structure": {"cell": {"a": 3.286, "c": 15.003}, "sites": [["Li", "4e", 0, 0, 0.2026], ["Hf", "2a", 0, 0, 0], ["Pd", "4e", 0, 0, 0.3995]], "relaxed_in": "r²SCAN", "starting_structure": "a guess, made by putting other elements into another crystal's structure, and relaxing or resizing it with learned potentials"}, "values": {"sites": {"Li": {"Vzz_1e21_V_per_m2": -0.01}, "Hf": {"Vzz_1e21_V_per_m2": 10.2, "asymmetry": 0.0, "isotope": "177Hf", "quadrupole_coupling_size_MHz": 832, "highest_NQR_line_MHz": 178}, "Pd": {"Vzz_1e21_V_per_m2": -6.08, "asymmetry": 0.0, "isotope": "105Pd", "quadrupole_coupling_size_MHz": 97.0, "highest_NQR_line_MHz": 29.1}}}, "ground_state": {"method": "r²SCAN", "program": "our DFT code", "energy_above_hull_meV_per_atom": 0, "magnetic_order": "none"}, "notes_on_the_results": {"notes": ["At Hf and Pd, a coarser mesh of k-points may change the gradient by up to a quarter, or by 0.04 × 10²¹ V/m² where it is small.", "At Li the asymmetry comes out as 0.00, with Vzz along c (along its bonds to Hf and Pd), and 7Li's coupling and highest NQR line as 0.013 and 0.007 MHz. Only Vzz is given as a value, and it shows only that the gradient is near zero, since in a metal so small a one may be mostly the k-mesh's noise."]}, "run_times": {"this_property": ["Our DFT code, r²SCAN single point with electric field gradients, 2 runs (5 atoms): 24 s (2,352 k-points) and 32 s (5,400 k-points) on 4 vCPUs (Intel Xeon)."]}}